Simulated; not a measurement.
{"material": "amorphous Zr₇₈Ni₂₂", "nominal_atomic_percent": {"Ni": 22.0, "Zr": 78.0}, "how_its_cells_were_made": "The learned potential PET-MAD-S 1.6 cooled 6 melts of about 100 atoms (starting temperature 1800 to 2100 K) at 14 to 16 K/ps, with its pressure corrected to DFT's, to 45% of their starting temperature, and then to 300 K in a few ps. VASP, in r²SCAN at one k-point, without spin, then relaxed each glass's atoms and volume at 0 K. So fast a quench leaves more disorder than a real glass has, and the composition may really crystallise or unmix.", "cell": "Number 4 of 6. One cell's values scatter about the glass's.", "atoms_in_the_cell": {"Ni": 22, "Zr": 78}, "structure": {"method": "A learned potential's quench, relaxed in r²SCAN by VASP.", "cubic_cell_side_angstrom": 12.652, "positions_angstrom": {"Ni": [[6.5, 5.91, 12.62], [4.56, 10.58, 3.5], [4.73, 2.55, 0.22], [7.52, 1.7, 5.45], [11.27, 6.12, 10.9], [2.81, 0.29, 7.14], [7.6, 6.01, 4.3], [5.36, 0.9, 6.18], [10.54, 8.19, 6.44], [7.88, 4.82, 9.08], [7.18, 6.95, 8.24], [2.94, 2.37, 5.66], [6.57, 0.81, 9.74], [5.1, 9.16, 5.57], [2.77, 5.96, 1.92], [10.93, 12.3, 5.78], [11.84, 9.01, 2.81], [3.88, 10.02, 1.2], [8.91, 1.78, 1.35], [7.87, 7.98, 12.33], [3.6, 8.72, 11.51], [7.73, 10.46, 12.21]], "Zr": [[5.49, 6.59, 5.65], [5.43, 3.43, 5.31], [1.52, 0.88, 9.71], [3.05, 10.59, 6.1], [7.86, 8.65, 6.53], [9.55, 12.14, 0.58], [1.27, 0.61, 2.02], [12.09, 11.39, 10.35], [0.83, 3.34, 4.7], [0.48, 6.92, 3.43], [10.37, 10.33, 8.01], [11.83, 1.06, 12.42], [6.1, 3.5, 10.61], [6.63, 11.13, 2.02], [10.29, 3.93, 8.37], [5.97, 7.28, 10.62], [0.69, 4.19, 1.88], [10.46, 3.99, 0.7], [8.45, 12.38, 7.08], [11.24, 7.07, 0.7], [12.51, 9.53, 5.29], [9.89, 9.06, 11.21], [2.72, 10.42, 9.4], [11.54, 11.66, 3.03], [11.31, 1.96, 2.83], [2.56, 4.88, 7.13], [0.32, 8.43, 10.92], [8.77, 12.04, 10.24], [7.63, 9.61, 9.31], [8.25, 3.58, 3.62], [5.35, 11.82, 8.17], [12.0, 3.43, 10.69], [0.41, 8.63, 8.07], [7.15, 3.58, 0.66], [8.52, 5.25, 6.44], [0.69, 2.64, 7.56], [6.96, 8.57, 3.66], [12.01, 10.19, 0.49], [1.95, 2.4, 12.45], [6.15, 1.44, 2.89], [0.36, 5.71, 9.06], [4.14, 12.64, 1.13], [3.42, 2.87, 2.58], [12.04, 5.96, 6.3], [2.06, 11.24, 12.18], [2.84, 3.86, 10.03], [1.98, 8.15, 0.84], [9.92, 7.44, 4.09], [6.43, 11.4, 5.18], [10.92, 4.69, 3.84], [9.45, 10.38, 4.78], [2.42, 7.66, 6.24], [5.27, 5.2, 8.32], [5.55, 5.27, 2.73], [4.93, 8.68, 8.11], [4.06, 5.18, 12.57], [8.85, 5.58, 11.27], [3.67, 8.19, 3.52], [6.83, 0.66, 12.37], [3.03, 5.29, 4.31], [5.35, 10.64, 11.34], [9.19, 9.36, 1.69], [9.08, 2.32, 11.01], [9.98, 7.1, 8.7], [8.39, 6.25, 1.69], [3.73, 0.26, 4.25], [0.48, 11.69, 7.54], [10.29, 2.22, 5.82], [4.17, 0.8, 10.76], [4.17, 2.26, 8.03], [11.0, 0.99, 8.66], [5.5, 8.18, 0.89], [7.44, 2.46, 7.95], [2.84, 7.04, 9.78], [8.77, 0.35, 3.65], [0.69, 0.32, 5.02], [1.78, 10.52, 2.92], [1.11, 5.62, 12.05]]}}, "density": {"method": "The volume that VASP's r²SCAN gave after the learned potential's quench.", "known_error": "Against 31 measured amorphous metals it was 3% high on average, and its root-mean-square error in a change was 9%.", "g_per_cm3": 6.89}, "resistivity": {"method": "Calculated by the Kubo–Greenwood formula, in r²SCAN without spin, by our plane-wave PAW DFT code, at 500 eV on a shifted 3×3×3 mesh. The formula's delta function is broadened to a half-width of 0.1 eV at 1/e of its height. The conductivity is averaged over the axes. The structure is VASP's relaxed one, with no thermal motion, so the temperature enters only by the Fermi function. Spin–orbit coupling, localisation beyond the cell, and a real sample's impurities, voids and surfaces are left out.", "known_error": "It narrowly missed our bar on 93 measured amorphous metals with under 40% of Mn, Fe and Co. It was about 10% low on average, and the root-mean-square error of the logarithm was 26% (32% among films), against 53% for one constant. By a split made afterwards, the 71 that are based on transition metals give 21% against 28%, with 83% of clearly different pairs in the right order, where our bar is 85%. All ten that measure over 300 µΩ cm came out at 0.4 to 0.7 of that. Only one of the 93 held nitrogen, and none was a boride or phosphide of an early transition metal.", "at_300_k_microohm_cm": 147.0, "at_other_broadenings_microohm_cm": {"0.05 eV": 150.0, "0.2 eV": 142.0, "0.4 eV": 138.0}, "notes_on_the_results": {"cautions": ["Among the checked alloys that were calculated at 100 to 200 µΩ cm, one constant did as well as this method (22%), so a small difference from another such alloy may not be real."]}}, "density_of_states": {"method": "Our sums over the same levels, in r²SCAN without spin, by our plane-wave PAW DFT code, each broadened by exp(−x²/s²) with s = 0.15 eV, and counting both spins.", "known_error": "It wasn't checked against measurements. A measured Sommerfeld coefficient is larger than the bare one, by the electrons' coupling to vibrations and spins.", "at_the_fermi_level_per_ev_and_atom": 1.1}, "run_times": ["r²SCAN ground state and Kubo–Greenwood sums in our DFT code (100 atoms): 409 s on 16 vCPUs (AMD EPYC)."]}